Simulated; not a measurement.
{"formula": "Sc3CrS6", "space_group": "R-3", "property": "effective masses", "method": {"name": "r²SCAN without spin–orbit coupling or phonons, as the bare bands' conductivity masses, averaged over each edge's carriers at 300 K", "program": "The DFT code and BoltzTraP2 26.3.1", "known_error": "We have no test on magnets, whose masses depend strongly on the functional."}, "notes": ["A carrier's mass is the harmonic mean over directions.", "The distance to the next band is the least at one k-point, among the states within 0.1 eV of the edge.", "A density-of-states mass is that of one band with both spins which would hold as many carriers.", "The moments are held in their order, which a real crystal may have lost at 300 K. Another order, even of nearly the same energy, can halve or double a heavy mass.", "Coordinates of k are in the reciprocal axes of the conventional cell.", "The remaining notes are on the crystal's structure and ground state.", "r²SCAN can choose the wrong magnetic order, or give one to a crystal that really has none."], "caution": "The crystal's structure or ground state is in some doubt; see the notes after the results.", "values": {"electron_mass_mₑ": 1.3, "electron_masses_by_direction_mₑ": {"in the ab plane": 1.2, "along c": 1.5}, "electron_density_of_states_mass_mₑ": 1.8, "effective_density_of_conduction_states_at_300_K_per_cm3": 6.1e+19, "conduction_bottom_at": "zone-boundary point k = (0, 0.5, 1)", "distance_to_the_next_conduction_band_of_its_spin_eV": 0.19, "distance_to_the_conduction_bottom_of_the_other_spin_eV": 0.39, "hole_mass_mₑ": 0.84, "hole_masses_by_direction_mₑ": {"in the ab plane": 1.1, "along c": 0.55}, "hole_density_of_states_mass_mₑ": 0.65, "effective_density_of_valence_states_at_300_K_per_cm3": 1.3e+19, "valence_top_at": "Γ", "distance_to_the_next_valence_band_of_its_spin_eV": 0.09, "distance_to_the_valence_top_of_the_other_spin_eV": 0.02}, "structure": {"cell": {"a": 6.378, "c": 17.191}, "sites": [["Sc", "3a", 0, 0, 0], ["Sc", "6c", 0, 0, 0.3163], ["Cr", "3b", 0, 0, 0.5], ["S", "18f", 0.0149, 0.3151, 0.5835]], "relaxed_in": "r²SCAN", "starting_structure": "a calculated one from the Alexandria database"}, "ground_state": {"method": "r²SCAN", "program": "dft", "energy_above_hull_meV_per_atom": 54, "magnetic_order": "ferromagnetic"}, "notes_on_the_results": {"notes": ["The remaining notes are on the crystal's structure and ground state.", "Without a U, the gap in r²SCAN of a compound with moments on an open d shell can be several times too narrow."]}, "run_times": {"this_property": ["r²SCAN single point with band energies, 5 runs (10 atoms, 256 k-points, spin-polarised): from 15 s (bands at 56 k-points) to 49 s (bands at 304 k-points) on 16 vCPUs, summing to 2.0 min.", "BoltzTraP2, band interpolation and Boltzmann transport (10 atoms, 9 bands, 582 irreducible k-points): 7 s on 4 vCPUs (AMD EPYC).", "Together these used 33 vCPU-minutes."]}}